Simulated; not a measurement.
{"formula": "SrCuCmSe3", "space_group": "Cmcm", "property": "band gap", "method": {"name": "HSE06, without phonons or spin–orbit coupling, but for the values that name the coupling", "program": "dft", "known_error": "We have no test on such magnets, and in our tests on four magnetic dioxides of actinides HSE06 missed the measured gap by 0.3 eV on average."}, "notes": ["Whether the gap is direct is judged in the zone of the magnetic cell, which is twice as large as the crystal's primitive cell and folds its bands.", "That is with the moments along c, and is only an estimate, since a magnet's band edges may be other states in the two methods.", "The remaining notes are on the crystal's structure and ground state.", "Nearly all the compounds of Cm from which the hull is built are copies of like elements' compounds, so a missing competing phase is likelier than usual.", "r²SCAN+rVV10 can choose the wrong magnetic order, or give one to a crystal that really has none."], "caution": "The crystal's structure or ground state is in some doubt; see the notes after the results.", "values": {"band_gap_eV": 1.94, "gap_type": "indirect", "least_direct_gap_eV": 2.2, "band_gap_with_spin_orbit_eV": 1.81}, "structure": {"cell": {"a": 4.108, "b": 13.463, "c": 10.743}, "sites": [["Sr", "4c", 0, 0.2498, 0.25], ["Cu", "4c", 0, 0.5292, 0.25], ["Cm", "4a", 0, 0, 0], ["Se", "4c", 0, 0.9222, 0.25], ["Se", "8f", 0, 0.3585, 0.5711]], "relaxed_in": "r²SCAN+rVV10", "starting_structure": "a guess, made by putting other elements into another crystal's structure, with its cell estimated from like compounds, by learned potentials and a fit to DFT's volumes"}, "ground_state": {"method": "r²SCAN+rVV10", "program": "dft", "energy_above_hull_meV_per_atom": 0, "band_gap_eV": 1.47, "band_gap_with_spin_orbit_eV": 1.34, "magnetic_order": "antiferromagnetic"}, "notes_on_the_results": {"notes": ["The gap with spin–orbit coupling is HSE06's, less the 0.13 eV that the coupling takes from the gap in r²SCAN+rVV10 on this structure.", "The remaining notes are on the crystal's structure and ground state.", "The ground state's band edges weren't searched for again with spin–orbit coupling, so its gap with that may be too wide."]}, "run_times": {"this_property": ["HSE06 single point with band energies (24 atoms, 12 k-points, bands at 5 k-points, spin-polarised): 13 min on 32 vCPUs (Intel Xeon).", "PBEsol+U single point (24 atoms, 4 k-points, spin-polarised): 43 s on 4 vCPUs (Intel Xeon).", "HSE06 single point (24 atoms, 12 k-points, spin-polarised): 10 min on 16 vCPUs (Intel Xeon).", "Together these used 9.7 vCPU-hours."]}}